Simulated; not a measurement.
{"formula": "MnV4O12", "space_group": "C2", "property": "relaxed structure and formation energy", "method": {"name": "r²SCAN+U (U = 1.7 eV on Mn and 1 eV on V)", "program": "dft", "known_error": "On oxides and halides with a U in our tests, it missed measured formation enthalpies by 0.03 eV per atom and volumes by 1% on average. Its competing phases and elements may have used any of our builds. Put on one zero, their energies agreed within 0.13 meV per atom in nine of ten, but about one magnetic run in fifty ended in another state."}, "notes": ["A learned potential took the relaxation's first steps, and DFT finished it. No distortion of lower symmetry was looked for, except any that an order of spins or orbitals brings, so the crystal may be unstable against one.", "The hull is built from a list of measured and predicted phases of these elements, in the same method. Most of those were relaxed by a learned potential and then loosely by DFT, which in a few left the potential's cell as it was.", "The energies of the metals with a U, and of O₂, F₂ and Cl₂, each have a shift that is fitted to measured formation enthalpies.", "A label such as V1 counts that element's sites, in the structure's order.", "The formation energy is relative to Mn's fitted energy, V's fitted energy and O₂'s fitted energy.", "The relaxed crystal is itself among the listed phases, one from the Materials Project.", "Its gap is called direct or indirect in the zone of the magnetic cell, which is twice as large as the crystal's primitive cell and folds its bands.", "In our tests on oxides, the gap in r²SCAN with a U missed measured ones by 0.5 eV on average, and was about as often too wide as too narrow.", "r²SCAN+U can choose the wrong magnetic order, or give one to a crystal that really has none."], "values": {"formation_energy_eV_per_atom": -2.149, "energy_above_hull_meV_per_atom": 66, "band_gap_eV": 1.78, "gap_is_direct": false, "least_direct_gap_eV": 1.84, "density_g_per_cm3": 3.25, "volume_Å3_per_atom": 13.55, "magnetic_order": "antiferromagnetic", "kind_of_order_is_decided_in_this_method": true, "net_moment_μB_per_formula_unit": 0.0, "dimensions_of_bonding": 3, "is_polar": true, "nearest_neighbours_Å": {"V–O": 1.59, "Mn–O": 1.86}, "neighbours": {"Mn": "6 O (2 at 1.86, 2 at 1.89 and 2 at 1.91 Å) [MnO₆ octahedron, angles 86 to 95°]", "V1 and V2": "4 O at 1.59 to 1.82 Å [VO₄ tetrahedron, uneven bonds, angles 105 to 118°]", "O1, O2 and O4": "1 V at 1.68 to 1.70 Å and 1 Mn at 1.86 to 1.91 Å (V–O–Mn 128 to 152°)", "O3 and O5": "2 V at 1.73 to 1.82 Å (131 to 146° apart)", "O6": "1 V at 1.59 Å"}, "shortest_distances_of_other_pairs_Å": {"Mn–V": 3.23, "V–V": 3.24}, "lowest_mixture_of_other_formulas": [{"formula": "V2O5", "space_group": "P4/n", "share_of_atoms": 0.824, "formation_energy_eV_per_atom": -2.296, "structure_is_from": "our own calculations"}, {"formula": "MnO2", "space_group": "P4_2/mnm", "share_of_atoms": 0.176, "formation_energy_eV_per_atom": -1.836, "structure_is_from": "the Materials Project"}], "energy_above_that_mixture_meV_per_atom": 66}, "structure": {"cell": {"a": 9.809, "b": 8.482, "c": 5.883, "beta": 109.69}, "sites": [["Mn", "2a", 0, 0.0056, 0], ["V", "4c", 0.1993, 0.6686, 0.983], ["V", "4c", 0.2201, 0.4902, 0.5095], ["O", "4c", 0.0997, 0.0054, 0.3308], ["O", "4c", 0.1208, 0.1702, 0.9538], ["O", "4c", 0.1307, 0.5763, 0.7022], ["O", "4c", 0.1318, 0.8544, 0.9602], ["O", "4c", 0.156, 0.5621, 0.2002], ["O", "4c", 0.1826, 0.3075, 0.4928]], "relaxed_in": "r²SCAN+U (U = 1.7 eV on Mn and 1 eV on V)", "before_relaxation": {"source": "a calculated one from the Materials Project", "space_group": "C2", "cell": {"a": 9.954, "b": 8.786, "c": 6.019, "beta": 110.17}, "sites": [["Mn", "2a", 0, 0, 0], ["V", "4c", 0.1992, 0.6682, 0.9849], ["V", "4c", 0.2144, 0.4912, 0.5096], ["O", "4c", 0.1036, 0.0016, 0.329], ["O", "4c", 0.1196, 0.164, 0.9523], ["O", "4c", 0.1284, 0.5767, 0.7048], ["O", "4c", 0.133, 0.8524, 0.9596], ["O", "4c", 0.1565, 0.5675, 0.2046], ["O", "4c", 0.1708, 0.3126, 0.4855]]}}, "notes_on_the_results": {"notes": ["Through its 6 O, Mn shares corners with 6 V. Through its 4 O, V1 shares corners with 2 Mn and 2 V (V–O–V 131 to 146°). Through its 4 O, V2 shares corners with 1 Mn and 2 V (V–O–V 131 to 146°).", "The V₂O₅ in the mixture lies 11 meV per atom below a measured form, which is in space group Pmmn (COD 2020756).", "Another structure of this formula, one from the Materials Project in space group P1, lies 4 meV per atom above the crystal, which counts as a tie, and its volume is about 20% smaller.", "Occupations of the d shells' natural orbitals, out of 1 for each spin, with U = 1.7 eV on Mn and 1 eV on V: Mn, majority 0.99 × 2, 0.98, 0.46, 0.45 and minority 0.32, 0.31, 0.16, 0.13, 0.12; V1, 0.37, 0.33, 0.31 × 2, 0.28 in both spins; V2, 0.39, 0.35, 0.33, 0.30, 0.25 in both spins."]}, "run_times": {"relaxation_and_ground_state": ["The learned potential PET-OMat, first guess at the structure, which DFT may not use (17 atoms): 10 s on 4 vCPUs (Intel Xeon).", "r²SCAN+U single point, 7 runs (17 atoms): from 16 s (45 k-points, light settings) to 1.7 min (180 k-points, spin-polarised) on 4 vCPUs, summing to 4.2 min.", "r²SCAN+U single point, 7 runs (spin-polarised): from 15 s (17 atoms, 175 k-points) to 39 s (34 atoms, 90 k-points) on 16 vCPUs (AMD EPYC), summing to 2.5 min.", "r²SCAN+U relaxation (17 atoms, 45 k-points, spin-polarised, 7 steps): 53 s on 4 vCPUs (Intel Xeon 6975P-C).", "r²SCAN+U single point with band energies (34 atoms, 90 k-points, bands at 82 k-points, spin-polarised): 6 s on one H100 GPU.", "r²SCAN+U single point with band energies, 2 runs (34 atoms, 90 k-points, spin-polarised): 44 s (bands at 11 k-points) and 1.8 min (bands at 62 k-points) on 16 vCPUs (AMD EPYC).", "Together these used 1.7 vCPU-hours and 6 s of an H100."]}}